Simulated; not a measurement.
{"formula": "SrIr3Si2", "space_group": "Imma", "property": "Mössbauer parameters", "of": {"nucleus": "193Ir"}, "method": {"name": "r²SCAN", "program": "dft", "known_error": "These runs use's own PAW data, which differ from the ground state's."}, "notes": ["Spin–orbit coupling is left out, which can move the gradients at and beside Ir. In our tests it moved some heavy elements' by next to nothing, and Bi's in Bi₂Se₃ by over half."], "structure": {"cell": {"a": 7.093, "b": 9.892, "c": 5.685}, "sites": [["Sr", "4e", 0, 0.25, 0.7311], ["Ir", "4c", 0.25, 0.25, 0.25], ["Ir", "8f", 0.28, 0, 0], ["Si", "8h", 0, 0.0786, 0.204]], "relaxed_in": "r²SCAN", "starting_structure": "a calculated one, made by putting other elements into a structure from the Materials Project or the Crystallography Open Database and relaxing it with the learned potential PET-OMat"}, "values": {"sites": {"Ir1": {"isomer_shift_mm_per_s": -0.34, "quadrupole_splitting_mm_per_s": 1.68, "Vzz_1e21_V_per_m2": 10.7, "asymmetry": 0.3, "Vzz_axis": "at 44° to its shortest bond (to Si)"}, "Ir2": {"isomer_shift_mm_per_s": -0.32, "quadrupole_splitting_mm_per_s": 1.32, "Vzz_1e21_V_per_m2": 8.03, "asymmetry": 0.65, "Vzz_axis": "at 87° to its shortest bond (to Si)"}}, "mean_isomer_shift_mm_per_s": -0.33}, "ground_state": {"method": "r²SCAN", "program": "dft", "energy_above_hull_meV_per_atom": 0, "magnetic_order": "none"}, "notes_on_the_results": {"notes": ["The parameters are for atoms at rest. Velocities are for the γ ray of 73 keV. The splitting has the sign of eQVzz, for the ground level's tabulated quadrupole moment Q of +751 mb (Stone, IAEA, INDC(NDS)-0833, 2021). A site's number counts its element's sites in the structure's order.", "By Löwdin's projections in the DFT code, Ir1's d orbitals hold 8.15 electrons, and dxy + dx²−y² − (dxz + dyz)/2 − dz² is −0.02, with z along the axis of Vzz; Ir2's d orbitals hold 8.14 electrons, and dxy + dx²−y² − (dxz + dyz)/2 − dz² is −0.26, with z along the axis of Vzz. These counts move charge from anions to cations, so they compare only between sites with like neighbours, and to about 0.03 electron. A positive imbalance makes Vzz more positive, but uneven p orbitals, which aren't counted, often outweigh it.", "The isomer shift is against Ir metal, from the density at the nucleus by a straight line that is fitted to the measured shifts of 7 sites. So few sites make the known error itself unsure, and five of them are complex ions, which we calculated in salts of our own choice."]}, "run_times": {"this_property": ["r²SCAN single point with electric field gradients (12 atoms, 1,152 k-points): 2.0 min on 4 vCPUs (Intel Xeon).", "r²SCAN single point with electric field gradients on a coarser k-mesh as a check (12 atoms, 576 k-points): 90 s on 4 vCPUs (Intel Xeon).", "r²SCAN single point (12 atoms, 576 k-points): 14 s on 16 vCPUs (AMD EPYC).", "Together these used 18 vCPU-minutes."]}}